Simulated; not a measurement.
{"property": "capture of carriers at a defect's level", "host": "rutile SnO₂", "formula": "SnO2", "space_group": "P4_2/mnm", "defect": "Cr on a site of Sn", "symbol": "Cr_Sn", "level": "(+2/+1)", "series": ["Capture at the levels of Cr_Sn in rutile SnO₂", "Capture at the (+2/+1) level of Cr_Sn in rutile SnO₂, alone and with a neighbouring defect", "Capture at the (+2/+1) level of defects on a site of Sn in rutile SnO₂", "Capture at the (+2/+1) level of Cr on a cation's site, in several hosts"], "method": "Every value is calculated by DFT, and not measured, in our plane-wave PAW DFT code. Each is under its method's name: the screened hybrid HSE06; DD-r²SCAN, which is r²SCAN with a share of 1/ε∞ = 0.243 of unscreened exact exchange; the middle-range hybrid HISS; or plain r²SCAN, whose gap is too narrow. The cell has 120 sites, on r²SCAN's lattice, with one mean-value k-point and smooth cutoffs centred on 510 eV (HSE06 and HISS) and 540 eV (DD-r²SCAN and r²SCAN). Each charge's start came from a search of many sites, shapes and spins in r²SCAN and HSE06. HSE06 relaxed those starts. To find two states that a downhill path joins, one charge's structure is then given the other charge and relaxed. Each method relaxed both states at those spins, and followed each along the line through the minima, with closed shells kept unpolarised. Lower electronic states were searched for at both minima's structures, and not at the other points. The points take a looser SCF tolerance than the default, which moved a test's energy by under 0.2 meV. Where the carrier leaves its orbital on the defect, the difference of the two curves is extended as a straight line. Levels have Kumagai and Oba's correction (Phys. Rev. B 89, 195205), and count from that method's own band edges. The ions beyond the cell are added, as a second vibration that a point charge displaces, to the relaxation energies, Huang–Rhys factors, light, barriers and cross-sections. Cross-sections follow Alkauskas, Yan and Van de Walle (Phys. Rev. B 90, 075202), on each method's anharmonic curves. All take HSE06's electron–phonon coupling with the bands within 26 meV of the edge, uncorrected for the cell's charge, and a point charge's Sommerfeld factor at HSE06's harmonic mean mass. That analysis is by our own code. There is no spin–orbit coupling, dispersion term, vibrational entropy or narrowing of the gap by vibrations.", "lab_check": {"result": "This kind missed most of the marks that were set before it was compared with measurements. Only its levels passed. The figures are HSE06's, mostly for Si, Ge and GaN, and no gate oxide or silicon nitride was checked.", "levels": "Passed in HSE06 and DD-r²SCAN, and missed in the other two. 55 of 57 were found, and missed by 0.13 eV on average (10% of the gap), and by up to 0.67. DD-r²SCAN's missed by 0.13, HISS's by 0.18 and r²SCAN's by 0.28. Differences within a host missed by 0.14 eV, which is 90% of their mean size, though those over 0.2 eV had the right sign in 93% of pairs. The only three in oxides (Ga₂O₃ and ZnO) were all about 0.4 eV too shallow (34 to 71% of their depth). HSE06's gaps of GaN and AlN are 8% too narrow, and the other hybrids' 5 to 16% too wide. Oxides' gaps may be further off.", "relaxation_energies": "Missed. 20 were too large by 0.17 eV on average (53% of the measured mean), as an offset and not a factor, and the other hybrids' were larger still. In GaN about 0.07 eV of that comes from how the measured ones are defined. Changes within a host were good to 28%, and those over 0.1 eV had the right sign in 96% of pairs. Ten phonon energies were 37% too low, largely as they leave out the ions beyond the cell.", "light": "Missed. All 16 energies were too low, by 0.45 eV on average (17%; DD-r²SCAN's missed by 12% and HISS's by 11%) and by up to 1.3 in ZnO, though changes over 0.2 eV within a host all had the right sign. Ten widths in GaN were within 11% on average, but their order was unreliable.", "cross_sections": "Missed badly. 30 of 44 got a value. The 16 that release under three times their relaxation energy were off by a median factor of 10, and by up to 10⁵. The other 14 were off by a median factor of about 6,000, and by up to 10¹⁰ or more, nearly all too low, as were all 7 at attractive centres.", "barriers": "Missed. The cross-sections' own had a value for only 11, which missed by 0.02 eV on average, or as much as their size. Of the 16 classical barriers on the curves, 8 were under 0.1 eV, and the rest were 0.12 to 2.3 eV. So a high barrier or a small cross-section here doesn't show that the real capture is slow."}, "known_error": "A random sample, of 69 levels of 25 defects, was repeated in HSE06 in a cell about twice as large, at one k-point. In gaps over 2 eV the levels moved by 0.3% of the gap on average, the relaxation energies by 1.5% of their mean and the barriers by 5% of theirs. In narrower gaps those were 1.3%, 7% and 27%, the last mostly in a few cases. Cross-sections typically moved under twofold, but at worst by over 10⁵ (in Ge). By the later, fuller set of those repeats, about one in nine distances between the minima, and one in seven Huang–Rhys factors, moved by 10% or more. Searching 26 crossings in all coordinates changed their barriers by about 20% of their mean, and lowered 5 by over 0.1 eV. In a small cell, VASP's HSE06 repeated 172 sums of the two relaxation energies to 0.3% of their mean in the wider gaps, and to 0.5% in the narrower. In one more it ended in another electronic state, and was 55% higher. A barrier that rests on an extended curve is rough. Searching 47 defects again, with three times the random moves, found a state that was over 0.1 eV lower at 5 of their 154 stable charges (3%), all in oxides.", "definitions": "Q is the mass-weighted distance along the straight line from the higher charge's minimum (x = 0) to the lower's (x = 1). A charge's relaxation energy is its energy at the other's structure above its own minimum. Its phonon energy is from the cell's curvature along Q about that minimum, and its Huang–Rhys factor counts the phonons in its relaxation. A barrier on the curves is the least classical energy at which the two states meet, with the carrier at its band's edge. Tunnelling or a crossing off the line can make a real activation energy far lower, and a repulsive centre's field adds to it. Marcus's is (released − λ)²/4λ, for the mean relaxation energy λ, where the two are within twofold. A capture is inverted if it releases more than the final charge's relaxation energy. Light's energies are vertical ones, between the level and that band's edge. They're given where they lie in the gap and both charges keep the carrier on the defect, and don't show that it glows. A width is at half height, for a Gaussian. It takes one vibration along the line for all those in the cell, and so is narrower than they would give wherever soft and stiff ones both take part. A cross-section is for direct capture by many phonons alone, into one final structure, and is the coefficient over √(3kT/m), with the density-of-states mass. It leaves out capture through excited or hydrogen-like states, other vibrations, Auger capture and light, so a real one can be far larger. The carrier is taken to be in its band, though many oxides trap holes by themselves. A host's atom between the sites, with an empty site beside it, has sometimes just swung aside by about 1 Å, with its bonds whole. A small v is a vacancy.", "notes_with_values_in_HSE06_unless_they_name_another_method": ["Some of these results are doubtful; see the notes after them."], "band_gap_eV": {"HSE06": 2.86, "DD-r²SCAN": 3.99, "HISS": 4.05, "r²SCAN": 1.78}, "level_above_valence_band_eV": {"HSE06": 0.3, "DD-r²SCAN": 0.98, "HISS": 1.01}, "distance_between_the_minima_u½Å": {"HSE06": 3.53, "DD-r²SCAN": 3.48, "HISS": 3.36}, "longest_move_of_an_atom_Å": {"HSE06": 0.21, "DD-r²SCAN": 0.2, "HISS": 0.18}, "part_of_each_relaxation_energy_from_ions_beyond_the_cell_eV": 0.28, "states": [{"charge": 2, "net_spin_μB": 2, "structure_in_HSE06": "One Cr lies on a 6-fold site of Sn, with 6 O at 1.66 to 2.26 Å.", "relaxation_is_a_rough_one_from_an_extended_curve_in": "HSE06", "relaxation_energy_eV": {"HSE06": 1.15, "DD-r²SCAN": 1.27, "HISS": 1.32}, "phonon_energy_meV": {"HSE06": 26, "DD-r²SCAN": 27, "HISS": 27}, "Huang_Rhys_factor": {"HSE06": 38.0, "DD-r²SCAN": 41.0, "HISS": 41.0}}, {"charge": 1, "net_spin_μB": 1, "structure_in_HSE06": "One Cr lies on a 6-fold site of Sn, with 6 O at 1.79 to 2.01 Å.", "relaxation_energy_eV": {"HSE06": 1.22, "DD-r²SCAN": 1.28, "HISS": 1.34}, "phonon_energy_meV": {"HSE06": 26, "DD-r²SCAN": 27, "HISS": 29}, "Huang_Rhys_factor": {"HSE06": 39.0, "DD-r²SCAN": 40.0, "HISS": 40.0}}], "electron_capture": {"reaction": "Cr_Sn(+2) + e⁻ → Cr_Sn(+1)", "centre": "attractive", "energy_released_eV": {"HSE06": 2.57, "DD-r²SCAN": 3.01, "HISS": 3.04}, "barrier_rests_on_an_extended_curve_in": "HSE06 and DD-r²SCAN", "Marcus's_barrier_eV": {"HSE06": 0.4, "DD-r²SCAN": 0.59, "HISS": 0.55}, "emitted_light_eV": {"HSE06": 1.35, "DD-r²SCAN": 1.73, "HISS": 1.7}, "its_width_at_0_K_eV": {"HSE06": 0.49, "DD-r²SCAN": 0.51, "HISS": 0.53}, "doubts_on_the_cross_section": "The coupling along the line is very weak, as it is where symmetry forbids it, so other vibrations, or a band just past the edge, may carry the capture. An attractive centre often captures much faster through its hydrogen-like states.", "direct_multiphonon_cross_section_at_300_K_cm²": {"HSE06": 3.5e-22, "DD-r²SCAN": 2.2e-24, "HISS": 7.1e-24}, "its_range_among_the_hybrids_in_decades": 2.2, "in_HSE06": {"coupling_eV_per_u½Å": 0.001, "coupling_taken_at": "Cr_Sn(+2)", "Sommerfeld_factor_at_300_K": 14.0, "coefficient_at_300_K_cm³_per_s": 8.7e-15, "cross_section_cm²": {"150 K": 4.1e-23, "450 K": 2.3e-21}, "its_activation_energy_near_300_K_eV": 0.11}}, "hole_capture": {"reaction": "Cr_Sn(+1) + h⁺ → Cr_Sn(+2)", "centre": "repulsive", "energy_released_eV": {"HSE06": 0.3, "DD-r²SCAN": 0.98, "HISS": 1.01}, "barrier_on_the_curves_eV": {"DD-r²SCAN": 0.02, "HISS": 0.02}, "Marcus's_barrier_eV": {"HSE06": 0.17, "DD-r²SCAN": 0.02, "HISS": 0.02}, "absorbed_light_that_frees_the_carrier_eV": {"HSE06": 1.51, "DD-r²SCAN": 2.26, "HISS": 2.35}, "direct_multiphonon_cross_section_at_300_K_cm²": {"HSE06": 3.1e-20, "DD-r²SCAN": 1.4e-17, "HISS": 1.2e-17}, "its_range_among_the_hybrids_in_decades": 2.7, "in_HSE06": {"coupling_eV_per_u½Å": 0.042, "coupling_taken_at": "Cr_Sn(+2)", "Sommerfeld_factor_at_300_K": 0.00067, "coefficient_at_300_K_cm³_per_s": 3.1e-13, "cross_section_cm²": {"150 K": 7.7e-23, "450 K": 4.4e-19}, "its_activation_energy_near_300_K_eV": 0.19}}, "agreement_between_methods": {"the_level_lies": {"in the gap's lower half": "HSE06, DD-r²SCAN and HISS"}, "the_lower_barrier_on_the_curves_is": {"the hole's": "HSE06, DD-r²SCAN and HISS"}, "the_electron's_capture_is": {"inverted": "HSE06, DD-r²SCAN and HISS"}, "the_hole's_capture_is": {"not inverted": "HSE06, DD-r²SCAN and HISS"}, "range_of_λ_among_the_hybrids_as_percent_of_its_mean": 12}, "atoms_in_HSE06": {"orbital_that_takes_the_carrier": "By Löwdin's projections at x = 0.5 and one k-point, which can make like atoms differ, it has 78% on O6 (mostly p), and 2% on the half of the atoms that is furthest from the defect.", "bonds_and_near_distances_that_change_most_Å_from_+2_to_+1": ["O6–Cr1 2.264 → 2.013", "O1–Cr1 1.658 → 1.788", "Sn1–O6 2.207 → 2.100", "Sn2–O6 2.207 → 2.100", "O8–Sn2 2.023 → 2.087", "Sn1–O7 2.023 → 2.087"], "columns": "atom | place at x = 0, in Å from the defect's middle | move to x = 1, in Å | moments at x = 0 and 1, in μB | Bader charges likewise", "nearest_atoms": ["Cr1 | 0.00 0.00 0.00 | -0.15 -0.15 0.00 | 1.13 1.22 | 2.28 2.31", "O1 | 1.17 1.17 0.00 | -0.06 -0.06 0.00 | -0.09 -0.07 | -1.00 -1.10", "O2 | 0.67 -1.05 -1.40 | -0.01 -0.02 -0.04 | -0.01 -0.04 | -1.16 -1.17", "O3 | 0.67 -1.05 1.40 | -0.01 -0.02 0.03 | -0.01 -0.04 | -1.16 -1.17", "O4 | -1.05 0.66 1.40 | -0.02 0.00 0.04 | -0.01 -0.04 | -1.16 -1.17", "O5 | -1.05 0.66 -1.40 | -0.02 0.00 -0.04 | -0.01 -0.04 | -1.16 -1.17", "O6 | -1.60 -1.60 0.00 | 0.03 0.03 0.00 | 0.87 -0.02 | -0.73 -1.23", "Sn1 | -2.65 -2.64 -1.65 | 0.09 0.09 0.07 | 0.01 0.00 | 2.63 2.63", "Sn2 | -2.65 -2.64 1.65 | 0.09 0.09 -0.06 | 0.01 0.00 | 2.63 2.63", "O7 | -3.52 -3.53 -3.23 | 0.03 0.04 0.05 | 0.00 0.00 | -1.31 -1.31", "O8 | -3.52 -3.53 3.23 | 0.03 0.04 -0.05 | 0.00 0.00 | -1.31 -1.31"]}, "curves_in_HSE06": {"columns": "x | Q in u½Å | the cell's energy in eV above its own minimum, of Cr_Sn(+2) | of Cr_Sn(+1). Brackets mark a point that the curve leaves out, as one charge's electrons are changing their state there or before it, and a dash one that wasn't obtained.", "points": ["-1.55 | -5.46 | 2.617 | (4.780)", "-1.16 | -4.08 | 1.414 | (3.235)", "-0.77 | -2.72 | 0.610 | (2.084)", "-0.38 | -1.36 | 0.148 | 1.768", "0.00 | 0.00 | 0.000 | 0.937", "0.25 | 0.88 | 0.059 | 0.535", "0.50 | 1.76 | 0.233 | 0.242", "0.75 | 2.64 | 0.503 | 0.062", "1.00 | 3.53 | (0.713) | 0.000", "1.38 | 4.86 | (0.863) | 0.153", "1.74 | 6.14 | (1.310) | 0.623", "2.09 | 7.35 | (2.091) | 1.431", "2.42 | 8.53 | (3.273) | 2.641"]}, "host_crystal": {"primitive_cell_Å": ["0.0000 0.0000 3.2007", "4.7596 0.0000 0.0000", "0.0000 4.7596 0.0000"], "supercell_matrix": [[-2, 2, -1], [2, -1, -2], [-2, -2, 1]], "nearest_image_Å": 12.4, "means_over_directions_in_r²SCAN": {"optical_permittivity": 4.12, "static_permittivity": 11.2, "mean_longitudinal_optical_phonon_meV": 79}, "masses_of_one_band_and_valley_in_HSE06": {"electron": {"density_of_states": 0.23, "harmonic_mean": 0.23}, "hole": {"density_of_states": 1.4, "harmonic_mean": 1.4}}}, "notes_on_the_results": {"notes_with_values_in_HSE06_unless_they_name_another_method": ["In the search for starts Cr_Sn(+1) had another spin within 0.1 eV, so its spin is undecided.", "In r²SCAN a carrier spread over the cell on relaxing, so there are no values."]}, "run_times": ["HSE06 relaxation and search for lower electronic states in our DFT code, 3 runs (120 atoms): 26 to 27 s each on one H100.", "HSE06 in our DFT code: both charges' relaxations, the points of both curves, and the searches for lower electronic states (120 atoms): 173 s on one H100.", "HSE06 relaxation of the perfect supercell, and band edges in the primitive cell, in our DFT code (120 atoms): 16 s on one H200.", "HSE06 electron–phonon couplings with the band edges in our DFT code (120 atoms): 66 s on one H100.", "DD-r²SCAN in our DFT code: both charges' relaxations, the points of both curves, and the searches for lower electronic states (120 atoms): 262 s on one H100.", "DD-r²SCAN relaxation of the perfect supercell, and band edges in the primitive cell, in our DFT code (120 atoms): 12 s on one H200.", "HISS in our DFT code: both charges' relaxations, the points of both curves, and the searches for lower electronic states (120 atoms): 222 s on one H100.", "HISS relaxation of the perfect supercell, and band edges in the primitive cell, in our DFT code (120 atoms): 22 s on one H200.", "r²SCAN in our DFT code: both charges' relaxations, the points of both curves, and the searches for lower electronic states (120 atoms): 888 s on 32 vCPUs (AMD EPYC 9755).", "r²SCAN relaxation of the perfect supercell, and band edges in the primitive cell, in our DFT code (120 atoms): 14 s on 32 vCPUs (Intel Xeon)."]}